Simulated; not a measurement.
{"formula": "BaO", "space_group": "P6_3/mmc", "property": "point defect", "of": {"defect": "interstitial O"}, "method": {"name": "DD-RSH-CAM supercell at one k-point, with the atoms held where r²SCAN left them after a search in PBEsol, and corrected for its size", "program": "VASP 6.6.1, with our DFT code for the band gap and the permittivities, and pydefect 0.10.1 for the correction", "known_error": "This sort of defect wasn't checked systematically, but donors' levels deeper than 0.1 eV were 0.4 eV from measured ones on average, and anion vacancies' 0.2 eV."}, "notes": ["Charges from +2 to −2 were calculated, in a supercell of 48 atoms whose images lie 10.1 Å apart. There, at one mean-value k-point, away from Γ, VASP relaxed 16 defect structures with PBEsol, and then, with r²SCAN, the best at each charge that the defect held. A relaxation stops, often at its first step in the second functional, once it is predicted to gain under 4 meV more in the first or 8 meV in the second, and that gain is counted. One that runs out of steps may have up to 50 meV left. The size correction (after Kumagai and Oba) uses a static permittivity of 16 to 38 by axis.", "Each charge's spin was chosen in PBEsol, at a k-point that splits degenerate levels, so a higher one may be the true one. Only the nearest neighbours are listed, so longer bonds may be left out.", "The remaining notes are on the crystal's structure and ground state.", "A real form can lie above another if it is made at high pressure or temperature. DFT can also misrank two forms, as r²SCAN puts rutile above anatase, and hcp Co above bcc.", "The gap in r²SCAN is typically 20 to 30% too narrow, by our tests."], "caution": "Some of these results are doubtful; see the notes after them.", "structure": {"cell": {"a": 3.787, "c": 6.616}, "sites": [["Ba", "2c", "1/3", "2/3", 0.25], ["O", "2a", 0, 0, 0]], "relaxed_in": "r²SCAN", "starting_structure": "a calculated one from the Materials Project"}, "values": {"host_band_gap_eV": 4.94, "stable_charges": [1, 0, -2], "transition_levels": [{"charges": "+1/0", "above_valence_band_eV": 0.58, "below_conduction_band_eV": 4.36}, {"charges": "0/-2", "above_valence_band_eV": 3.04, "below_conduction_band_eV": 1.9}]}, "ground_state": {"method": "r²SCAN", "program": "our DFT code", "energy_above_hull_meV_per_atom": 15, "magnetic_order": "none"}, "notes_on_the_results": {"notes": ["VASP then ran DD-RSH-CAM on five of the defect's structures and on the perfect cell, with the atoms held. Those are the states that were stable in r²SCAN or might become so, and the hybrid hasn't tested any other charge. The valence-band top is the perfect cell's highest level, moved by r²SCAN's step from its k-point to the true top, and the gap of 4.9 eV is DD-RSH-CAM's by our DFT code. DD-RSH-CAM's share of exact exchange falls from 100% at short range to 24% at long range, which is the inverse of the crystal's electronic permittivity, and is half way between at 0.4 Å.", "As the Fermi level rises through the gap, the defect's charge goes from +1 to 0, then −2. (+1/0) lies 0.58 eV above the valence-band top and 4.36 eV below the conduction-band bottom. (0/−2) lies 3.04 eV above the valence-band top and 1.90 eV below the conduction-band bottom. It takes more than one electron at once (negative U), and there the charge −1 lies 0.54 eV higher.", "Counting from the valence-band top, the study from r²SCAN's energies, in HSE06's gap of 3.8 eV, has (0/−2) at 2.01 eV. That puts (0/−2) 1.79 eV below HSE06's conduction-band bottom.", "At a charge of −2, it has 4 Ba at 2.33 to 2.49 Å and 3 O at 2.84 Å. At a charge of 0, it has 1 O at 1.48 Å, and one O atom has moved 0.7 Å away from it. At a charge of +1, with one unpaired electron and 67% of the atoms' spin on one O, it has 1 O at 1.46 Å, and one O atom has moved 0.7 Å away from it.", "At a charge of +2, DD-RSH-CAM leaves a force of 1.6 eV/Å, net of any in the perfect cell, on an atom of a localised state that misses being stable by 0.26 eV, so that state might gain up to some tenths of an eV by relaxing.", "In the study in r²SCAN, the last hole at a charge of +1 is bound hardly more deeply, if at all, than one that traps itself in the perfect crystal, which gains 0.19 eV with its self-interaction avoided. So it may belong or pass to the host, and that charge may not be stable. In our tests on nine oxides of Zn, Cd or main-group metals, DD-RSH-CAM's gap was always wider than the measured one, by 0.7 eV on average. So this gap may be too wide, and levels may lie nearer one edge or both than is given.", "The remaining notes are on the crystal's structure and ground state.", "The crystal lies 15 meV per atom above another structure of this formula, a measured one (COD 9008599) in space group Fm-3m."]}, "run_times": {"this_property": ["Our DFT code, r²SCAN DFPT permittivity and Born charges with their ground state (4 atoms, 196 k-points, 196-point k-mesh for the density and further k-points of its own for the field's response): 11 s on 4 vCPUs (AMD EPYC).", "Our DFT code, RPA@r²SCAN dielectric matrix at one q-point with its ground state (4 atoms, 2×2×2 k-mesh, 738 empty bands, 150 eV screening cutoff): 7 s on 4 vCPUs (AMD EPYC).", "Our DFT code, DD-RSH-CAM single point (4 atoms, 144 k-points): 13 s on 16 vCPUs (AMD EPYC).", "Our DFT code, DD-RSH-CAM's screened stand-in single point with band energies (4 atoms, 144 k-points, bands at 1 k-point): 15 s on 16 vCPUs (AMD EPYC).", "Our DFT code, r²SCAN single point (4 atoms, 144 k-points): 4 s on 4 vCPUs (Intel Xeon).", "Our DFT code, HSE06 single point with band energies (4 atoms, 144 k-points, bands at 1 k-point): 7 s on 16 vCPUs (AMD EPYC).", "Our DFT code, r²SCAN single point with band energies (4 atoms, 320 k-points, bands at 4 k-points): 7 s on 4 vCPUs (Intel Xeon Platinum 8259CL).", "Our DFT code, r²SCAN DFPT Γ-point phonons, permittivity and Born charges with their ground state (4 atoms, 196 k-points, 196-point k-mesh for the density and further k-points of its own for the field's response): 15 s on 4 vCPUs (Intel Xeon 6975P-C).", "pydefect, finite-size charge corrections, 18 runs: 2 to 3 s each on 4 vCPUs (AMD EPYC), summing to 42 s.", "Its runs, timed or not, include those on the perfect crystal, and the semilocal search for the defect's structures."]}}